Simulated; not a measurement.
{"formula": "BaCaMn2Cl8", "space_group": "P-3", "property": "relaxed structure and formation energy", "method": {"name": "r²SCAN+U+rVV10 (U = 1.7 eV on Mn)", "program": "dft", "known_error": "On oxides and halides with a U in our tests, it missed measured formation enthalpies by 0.03 eV per atom and volumes by 2% on average. Its competing phases and elements may have used any of our builds. Put on one zero, their energies agreed within 0.13 meV per atom in nine of ten, but about one magnetic run in fifty ended in another state."}, "notes": ["A learned potential took the relaxation's first steps, and DFT finished it. No distortion of lower symmetry was looked for, except any that an order of spins or orbitals brings, so the crystal may be unstable against one.", "The hull is built from a list of measured and predicted phases of these elements, in the same method. Most of those were relaxed by a learned potential and then loosely by DFT, which in a few left the potential's cell as it was.", "The energies of the metals with a U, and of O₂, F₂ and Cl₂, each have a shift that is fitted to measured formation enthalpies.", "A label such as Cl1 counts that element's sites, in the structure's order.", "The formation energy is relative to bcc Ba, fcc Ca, Mn's fitted energy and Cl₂'s fitted energy.", "Our list of phases has no other structure of this formula, so none was compared.", "Its gap is called direct or indirect in the zone of the magnetic cell, which is twice as large as the crystal's primitive cell and folds its bands.", "In our tests on five chlorides and bromides, the gap in r²SCAN with a U was up to 1.5 eV too narrow.", "r²SCAN+U+rVV10 can choose the wrong magnetic order, or give one to a crystal that really has none."], "caution": "Some of these results are doubtful; see the notes after them.", "structure": {"cell": {"a": 6.378, "c": 9.174}, "sites": [["Ba", "1a", 0, 0, 0], ["Ca", "1b", 0, 0, 0.5], ["Mn", "2d", "1/3", "2/3", 0.2551], ["Cl", "2d", "1/3", "2/3", 1], ["Cl", "6g", 0.0267, 0.3303, 0.6926]], "relaxed_in": "r²SCAN+U+rVV10 (U = 1.7 eV on Mn)", "before_relaxation": {"source": "a calculated one from the Alexandria database", "space_group": "P-3", "cell": {"a": 6.589, "c": 9.294}, "sites": [["Ba", "1a", 0, 0, 0], ["Ca", "1b", 0, 0, 0.5], ["Mn", "2d", "1/3", "2/3", 0.2465], ["Cl", "2d", "1/3", "2/3", 0.9976], ["Cl", "6g", 0.0032, 0.3114, 0.6962]]}}, "values": {"formation_energy_eV_per_atom": -2.126, "energy_above_hull_meV_per_atom": 114, "band_gap_eV": 4.6, "gap_is_direct": false, "least_direct_gap_eV": 4.61, "density_g_per_cm3": 2.93, "volume_Å3_per_atom": 26.93, "magnetic_order": "antiferromagnetic", "kind_of_order_is_decided_in_this_method": false, "net_moment_μB_per_formula_unit": 0.0, "dimensions_of_bonding": 3, "is_polar": false, "nearest_neighbours_Å": {"Mn–Cl": 2.34, "Ca–Cl": 2.69, "Ba–Cl": 3.47}, "neighbours": {"Ba": "12 Cl (6 at 3.47 and 6 at 3.68 Å) [BaCl₁₂ cuboctahedron]", "Ca": "6 Cl at 2.69 Å [CaCl₆ octahedron, angles 82 to 98°]", "Mn": "4 Cl (1 at 2.34 and 3 at 2.36 Å) [MnCl₄, with angles of 102 and 116°]", "Cl1": "1 Mn at 2.34 Å and 3 Ba at 3.68 Å", "Cl2": "1 Mn at 2.36 Å, 1 Ca at 2.69 Å and 1 Ba at 3.47 Å"}, "lowest_mixture_of_other_formulas": [{"formula": "MnCl2", "space_group": "R-3m", "share_of_atoms": 0.5, "formation_energy_eV_per_atom": -1.635, "structure_is_from": "the Materials Project"}, {"formula": "BaCl2", "space_group": "Pnma", "share_of_atoms": 0.25, "formation_energy_eV_per_atom": -2.955, "structure_is_from": "the Materials Project"}, {"formula": "CaCl2", "space_group": "Pbca", "share_of_atoms": 0.25, "formation_energy_eV_per_atom": -2.734, "structure_is_by_analogy": true}], "energy_above_that_mixture_meV_per_atom": 114}, "notes_on_the_results": {"notes": ["The lowest orders that were compared lie within 1 meV per magnetic atom of each other, so in this method the crystal would order only below about 10 K, if at all, unless other pairs of spins couple more strongly.", "Through its 12 Cl, Ba shares faces with 2 Ca, and edges with 6 Ba and 6 Mn. Through its 6 Cl, Ca shares faces with 2 Ba, and corners with 6 Mn. Through its 4 Cl, Mn shares edges with 3 Ba, and corners with 3 Ca.", "The CaCl₂ in the mixture lies 10 meV per atom below a measured form, which is in space group Pnnm (COD 1011280).", "The magnetic order is undecided, since the lowest states are too close to rank with confidence.", "The gap depends on the order: in r²SCAN+U+rVV10 and on the same k-points, another state, with a net moment of 10.0 μB per formula unit, has a gap that is 0.11 eV narrower.", "Occupations of the d shells' natural orbitals, out of 1 for each spin, with U = 1.7 eV on Mn: Mn, majority 1.00 × 2, 0.99 × 3 and minority 0.09, 0.07 × 2, 0.04 × 2."]}, "run_times": {"relaxation_and_ground_state": ["The learned potential PET-OMat, first guess at the structure, which DFT may not use (12 atoms): 12 s on 4 vCPUs (AMD EPYC).", "r²SCAN+U+rVV10 single point, 6 runs (spin-polarised): from 13 s (12 atoms, 24 k-points, light settings) to 20 s (24 atoms, 12 k-points, light settings) on 4 vCPUs (Intel Xeon), summing to 98 s.", "r²SCAN+U+rVV10 single point, 6 runs (spin-polarised): from 9 s (24 atoms, 12 k-points, light settings) to 10 s (12 atoms, 150 k-points) on 16 vCPUs, summing to 57 s.", "r²SCAN+U+rVV10 relaxation (12 atoms, 24 k-points, spin-polarised, 7 steps): 12 s on 16 vCPUs (Intel Xeon).", "r²SCAN+U+rVV10 single point with band energies, 2 runs (24 atoms, 75 k-points, spin-polarised): 22 s (bands at 22 k-points) and 24 s (bands at 30 k-points) on 16 vCPUs (Intel Xeon).", "Together these used 38 vCPU-minutes."]}}